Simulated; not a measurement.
{"formula": "EuY2Se4", "space_group": "Pnma", "property": "band gap and magnetic moments under pressure", "method": {"name": "r²SCAN+rVV10, from cells of slightly less and more volume with the shape and atoms relaxed, at 0 K", "program": "dft", "known_error": "In our tests of r²SCAN on nine mostly stiff crystals without moments, the gap's dE/d ln V was on average 1.0 eV from the measured one and its dE/dP 7 meV per GPa, though a soft crystal's error per GPa can be many times that, and those tests say nothing of a magnet's slopes."}, "notes": ["The remaining notes are on the crystal's structure and ground state.", "r²SCAN can make the volume of a compound of divalent Eu 5% too small.", "r²SCAN puts europium's filled 4f states too high, so the real gap may be much wider than r²SCAN's.", "r²SCAN+rVV10 can choose the wrong magnetic order, or give one to a crystal that really has none."], "caution": "The crystal's structure or ground state is in some doubt; see the notes after the results.", "structure": {"cell": {"a": 12.409, "b": 4.105, "c": 14.817}, "sites": [["Eu", "4c", 0.2419, 0.25, 0.1645], ["Y", "4c", 0.0656, 0.25, 0.3893], ["Y", "4c", 0.0832, 0.25, 0.9021], ["Se", "4c", 0.091, 0.25, 0.5793], ["Se", "4c", 0.2933, 0.25, 0.8223], ["Se", "4c", 0.3668, 0.25, 0.5312], ["Se", "4c", 0.475, 0.25, 0.2845]], "relaxed_in": "r²SCAN+rVV10", "starting_structure": "a calculated one from the Materials Project"}, "values": {"gap_slope_with_pressure_meV_per_GPa": -31.4, "gap_slope_with_log_volume_eV": 1.69, "least_direct_gap_slope_with_log_volume_eV": 1.69, "log_moment_slope_with_log_volume": 0.03, "hydrostatic_bulk_modulus_GPa": 53.9}, "ground_state": {"method": "r²SCAN+rVV10", "program": "dft", "energy_above_hull_meV_per_atom": 0, "band_gap_eV": 0.21, "magnetic_order": "antiferromagnetic", "kind_of_order_is_decided_in_this_method": false}, "notes_on_the_results": {"notes": ["With 1% less and more volume (steps of 0.01 in ln V), and the shape and atoms relaxed, in the same magnetic order, the pressure changes by +0.54 and −0.54 GPa, which is a bulk modulus of 53.9 GPa. Each 1% of volume changes a by 0.50%, b by 0.26% and c by 0.24%.", "The r²SCAN+rVV10 gap changes by −17 meV when squeezed and by +17 meV when stretched, so dE/d ln V is 1.69 eV and dE/dP is −31.4 meV per GPa.", "The gap stays direct, so the least direct gap has nearly the same slope.", "The integral of the spin density's size, which is 1.02 μB per atom, changes by −0.03% when squeezed and by +0.03% when stretched, so d ln m/d ln V is 0.03.", "The remaining notes are on the crystal's structure and ground state.", "Learned potentials relaxed some other structures of this formula and put them higher, and DFT didn't calculate them, so one may still be lower.", "The magnetic order is undecided, since the lowest states are too close to rank with confidence."]}, "run_times": {"this_property": ["r²SCAN+rVV10 relaxation in a fixed cell, 6 runs (28 atoms, 60 k-points, spin-polarised): from 2.7 min (3 steps) to 5.4 min (4 steps) on 16 vCPUs, summing to 21 min.", "r²SCAN+rVV10 single point with band energies, 3 runs (28 atoms, 60 k-points, bands at 70 k-points, spin-polarised): 2.4 to 2.8 min each on 16 vCPUs (Intel Xeon), summing to 7.9 min.", "Together these used 7.6 vCPU-hours."]}}